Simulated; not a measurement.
{"formula": "Cu2InTe3", "space_group": "Imm2", "property": "relaxed structure and formation energy", "method": {"name": "r²SCAN+rVV10", "program": "dft"}, "notes": ["A learned potential took the relaxation's first steps, and DFT finished it. No distortion of lower symmetry was looked for, except any that an order of spins or orbitals brings, so the crystal may be unstable against one.", "The values with spin–orbit coupling rest on a further run, with no atom moved. All the others leave it out.", "The hull is built from a list of measured and predicted phases of these elements, in the same method. Most of those were relaxed by a learned potential and then loosely by DFT, which in a few left the potential's cell as it was.", "In our tests the cohesive energies of 22 transition metals missed by 0.4 eV per atom on average, and a compound carries its elements' errors in proportion.", "The states at the Fermi level are averaged over about 0.1 eV.", "A label such as Te1 counts that element's sites, in the structure's order.", "The formation energy is relative to fcc Cu, fcc In and trigonal Te."], "structure": {"cell": {"a": 4.29, "b": 12.881, "c": 6.042}, "sites": [["Cu", "4d", 0, 0.3297, 0], ["In", "2a", 0, 0, 0.0206], ["Te", "2b", 0, 0.5, 0.2182], ["Te", "4d", 0, 0.1808, 0.2759]], "relaxed_in": "r²SCAN+rVV10", "before_relaxation": {"source": "a calculated one from the Alexandria database", "space_group": "Imm2", "cell": {"a": 4.366, "b": 13.089, "c": 6.111}, "sites": [["Cu", "4d", 0, 0.3296, 0], ["In", "2a", 0, 0, 0.0217], ["Te", "2b", 0, 0.5, 0.2186], ["Te", "4d", 0, 0.181, 0.2775]]}}, "values": {"formation_energy_eV_per_atom": -0.243, "energy_above_hull_meV_per_atom": 2, "cohesive_energy_eV_per_atom": 3.31, "band_gap_eV": 0.0, "states_at_fermi_level_per_eV_per_atom": 0.42, "unenhanced_sommerfeld_coefficient_mJ_per_K2_per_mol_of_atoms": 1.0, "density_g_per_cm3": 6.21, "volume_Å3_per_atom": 27.82, "magnetic_order": "none", "formation_energy_with_spin_orbit_eV_per_atom": -0.24, "band_gap_with_spin_orbit_eV": 0.0, "states_at_fermi_level_with_spin_orbit_per_eV_per_atom": 0.42, "dimensions_of_bonding": 3, "is_polar": true, "nearest_neighbours_Å": {"Cu–Te": 2.54, "In–Te": 2.79}, "neighbours": {"Cu": "4 Te (3 at 2.54 and 1 at 2.56 Å) [CuTe₄ tetrahedron, angles 108 to 115°]", "In": "4 Te (2 at 2.79 and 2 at 2.82 Å) [InTe₄ tetrahedron, angles 99 to 113°]", "Te1": "2 Cu at 2.56 Å (118° apart) and 2 In at 2.82 Å", "Te2": "3 Cu at 2.54 Å and 1 In at 2.79 Å"}, "lowest_mixture_of_other_formulas": [{"formula": "CuInTe2", "space_group": "I-42d", "share_of_atoms": 0.667, "formation_energy_eV_per_atom": -0.333, "structure_is_from": "the Materials Project"}, {"formula": "CuTe", "space_group": "Pmmn", "share_of_atoms": 0.333, "formation_energy_eV_per_atom": -0.069, "structure_is_from": "the Materials Project"}], "energy_above_that_mixture_meV_per_atom": 2}, "notes_on_the_results": {"notes": ["Through its 4 Te, Cu shares corners with 7 Cu (Cu–Te–Cu 113 to 118°) and 5 In. Through its 4 Te, In shares corners with 10 Cu and 2 In (In–Te–In 99°).", "Another structure of this formula, one from Alexandria in space group Cc, is level with the crystal, and has nearly the same volume.", "No lower state came from starting with parallel spins."], "on_the_method": {"known_error": "On compounds with a large volume per atom in our tests, it missed measured formation enthalpies by 0.06 eV per atom and volumes by 1.7% on average. Its competing phases and elements may have used any of our builds. Put on one zero, their energies agreed within 0.13 meV per atom in nine of ten, but about one magnetic run in fifty ended in another state."}}, "run_times": {"relaxation_and_ground_state": ["The learned potential PET-MAD, first guess at the structure, which DFT may not use (6 atoms): 12 s on 4 vCPUs (AMD EPYC).", "r²SCAN+rVV10 single point, 5 runs (6 atoms): from 9 s (72 k-points, spin-polarised) to 27 s (540 k-points) on 4 vCPUs (AMD EPYC), summing to 86 s.", "r²SCAN+rVV10 relaxation (6 atoms, 240 k-points, 5 steps): 11 s on 16 vCPUs (AMD EPYC).", "r²SCAN+rVV10 single point with band energies (6 atoms, 243 k-points, bands at 220 k-points): 10 s on 16 vCPUs (AMD EPYC).", "r²SCAN+rVV10 single point with density of states (6 atoms, 135 k-points, 1,080-point k-mesh for the density of states): 12 s on 16 vCPUs (AMD EPYC).", "r²SCAN+rVV10+SOC single point with density of states (6 atoms, 135 k-points, 1,080-point k-mesh for the density of states): 25 s on 16 vCPUs (AMD EPYC).", "Together these used 22 vCPU-minutes."]}}